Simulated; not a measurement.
{"formula": "Rb2AmBr6", "space_group": "C2/m", "property": "relaxed structure and formation energy", "method": {"name": "r²SCAN+rVV10", "program": "dft", "known_error": "On compounds of Pa to Cm in our tests, with or without rVV10, it missed over 50 measured formation enthalpies by 0.07 to 0.08 eV per atom and 147 volumes by 2.2% on average."}, "notes": ["DFT took every step of the relaxation. No distortion of lower symmetry was looked for, except any that an order of spins or orbitals brings, so the crystal may be unstable against one.", "The values with spin–orbit coupling rest on a further run, with no atom moved and the spins started along c. All the others leave it out. With Pa to Cm we haven't tested the coupling's effect on the formation energy against measurement, and it can differ much between functionals and between programs.", "The hull is built from a list of measured and predicted phases of these elements, in the same method. Most of those were relaxed by a learned potential and then loosely by DFT, which in a few left the potential's cell as it was.", "In our tests the cohesive energies of Th to Cm missed by up to 1 eV per atom.", "The density takes Am's mass number as 243.", "A label such as Br1 counts that element's sites, in the structure's order.", "Nearly all the compounds of Am from which the hull is built are copies of like elements' compounds, so a missing competing phase is likelier than usual.", "A partly filled 5f shell has several states in r²SCAN, and a calculation can end in one that is up to 0.1 eV per atom above the lowest, with another gap and another ranking of the magnetic orders. An order of the 5f electrons can distort a crystal far more here than it really does: in our tests it strained a cubic one by 3.5%. In our tests against measurement, r²SCAN bound trivalent americium too weakly, by about 0.8 eV for each Am atom, and tetravalent by 0.4. So it can make americium divalent where it really isn't.", "The moments on americium are the spins alone, without the orbital moment, which opposes the spin and is usually as large or larger. The real moments on americium, and their order, may be quite different, or they may vanish.", "Americium has no stable isotope, so this crystal is radioactive.", "r²SCAN+rVV10 can choose the wrong magnetic order, or give one to a crystal that really has none."], "caution": "Some of these results are doubtful; see the notes after them.", "structure": {"cell": {"a": 13.189, "b": 7.568, "c": 6.214, "beta": 92.43}, "sites": [["Rb", "4i", 0.3303, 0, 0.7553], ["Am", "2a", 0, 0, 0], ["Br", "4i", 0.175, 0, 0.2673], ["Br", "8j", 0.0865, 0.2594, 0.7616]], "relaxed_in": "r²SCAN+rVV10", "before_relaxation": {"source": "a guess, made by putting other elements into a structure that a learned potential had relaxed, and scaling its cell", "space_group": "P-3m1", "cell": {"a": 7.937, "c": 6.31}, "sites": [["Rb", "2d", "1/3", "2/3", 0.2579], ["Am", "1a", 0, 0, 0], ["Br", "6i", 0.1694, 0.8306, 0.7596]]}}, "values": {"formation_energy_eV_per_atom": -1.713, "energy_above_hull_meV_per_atom": 49, "cohesive_energy_eV_per_atom": 3.18, "band_gap_eV": 0.23, "gap_is_direct": false, "least_direct_gap_eV": 0.36, "density_g_per_cm3": 4.79, "volume_Å3_per_atom": 34.43, "magnetic_order": "ferromagnetic", "kind_of_order_is_decided_in_this_method": false, "net_moment_μB_per_formula_unit": 5.0, "formation_energy_with_spin_orbit_eV_per_atom": -1.745, "band_gap_with_spin_orbit_eV": 0.2, "dimensions_of_bonding": 3, "is_polar": false, "nearest_neighbours_Å": {"Am–Br": 2.74, "Rb–Br": 3.59}, "neighbours": {"Rb": "12 Br at 3.59 to 3.89 Å [RbBr₁₂ anticuboctahedron]", "Am": "6 Br (4 at 2.74 and 2 at 2.79 Å) [AmBr₆ octahedron]", "Br1": "1 Am at 2.79 Å and 4 Rb (1 at 3.59, 2 at 3.79 and 1 at 3.86 Å)", "Br2": "1 Am at 2.74 Å and 4 Rb at 3.64 to 3.89 Å"}, "lowest_mixture_of_other_formulas": [{"formula": "Rb2AmBr5", "space_group": "Pnma", "share_of_atoms": 0.667, "formation_energy_eV_per_atom": -1.982, "structure_is_by_analogy": true}, {"formula": "RbBr3", "space_group": "Pnma", "share_of_atoms": 0.222, "formation_energy_eV_per_atom": -1.063, "structure_is_by_analogy": true}, {"formula": "AmBr3", "space_group": "Cmcm", "share_of_atoms": 0.111, "formation_energy_eV_per_atom": -1.842, "structure_is_by_analogy": true}], "energy_above_that_mixture_meV_per_atom": 49}, "notes_on_the_results": {"notes": ["The crystal's relaxation began in space group P-3m1 with 9 atoms in the primitive cell, and didn't keep that symmetry.", "The formation energy is relative to bcc Rb, double hcp Am (antiferromagnetic in r²SCAN+rVV10, unlike the real metal) and solid Br₂.", "Another structure of this formula, one built by analogy with a form of Rb₂CeBr₆, in space group P2_1/c, lies 12 meV per atom below the crystal. That structure has a formation energy of −1.725 eV per atom and 34.8 Å³ per atom, and is listed with 18 atoms in its primitive cell. On its own mesh of k-points, that structure's gap is 0.3 eV in r²SCAN+rVV10 (a full calculation may find another magnetic order, and a gap that differs by about 1 eV).", "The magnetic order is undecided, since the lowest states are too close to rank with confidence.", "The gap depends on the order: in r²SCAN+rVV10 and on the same k-points, another state, with opposed spins and no net moment, has a gap that is 0.11 eV wider.", "The starting structure's symmetry leaves electrons in a partly filled degenerate level, so strains that split it were tried too, and led to this state.", "Spin–orbit coupling, which the search of orders leaves out, splits an f shell's levels by itself, so the real crystal may gain nothing by distorting.", "The band gap is indirect, from Γ to a point near k = (0, 0.55, 0). Both edges of the gap belong to the majority spin. The least direct gap within one spin lies at a point near k = (0, 0.42, 0). r²SCAN puts the filled 5f levels of americium too high and the empty ones too low, so the real gap may be much wider than r²SCAN's, as it was by 1.5 to 2 eV in our tests of three dioxides. Here k is in the reciprocal axes of the conventional cell.", "Spin–orbit coupling changes the gap by at most a third, and on average narrows the direct gaps by under a third of the least one, so the bands are taken not to be inverted by it."]}, "run_times": {"relaxation_and_ground_state": ["r²SCAN+rVV10 single point, 7 runs (9 atoms, spin-polarised): from 34 s (48 k-points, light settings) to 2.2 min (36 k-points) on 4 vCPUs (Intel Xeon), summing to 8.6 min.", "r²SCAN+rVV10 single point, 12 runs (spin-polarised): from 16 s (18 atoms, 36 k-points, light settings) to 2.1 min (18 atoms, 72 k-points) on 16 vCPUs (Intel Xeon), summing to 10 min.", "r²SCAN+rVV10 relaxation, 3 runs (spin-polarised): from 2.6 min (9 atoms, 150 k-points, 10 steps) to 3.0 min (18 atoms, 36 k-points, 6 steps) on 16 vCPUs (Intel Xeon), summing to 8.4 min.", "r²SCAN+rVV10 single point with band energies, 3 runs (9 atoms, spin-polarised): from 32 s (48 k-points, bands at 18 k-points) to 68 s (120 k-points, bands at 123 k-points) on 16 vCPUs (Intel Xeon), summing to 2.3 min.", "r²SCAN+rVV10+SOC single point with band energies, 2 runs (9 atoms, 48 k-points): 2.5 min (bands at 18 k-points) and 6.5 min (with a search for the band edges over many further k-points) on 16 vCPUs (Intel Xeon).", "Together these used 8.6 vCPU-hours."]}}